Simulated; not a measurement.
{"material": "Nb(110) on Al₂O₃(11−20) (corundum structure)", "family": "metal films on oxides and halides", "design": {"metal": "Nb(110)", "substrate": "Al2O3(11-20)"}, "interface": "Nb(110) on Al₂O₃(11−20) (corundum structure)", "metal_structure": "bcc", "model": "A clean film on a clean face, at 0 K. It is strained to a common cell with at least six of its atoms to a layer, and never to a smaller one or a multiple of that, even where the two lattices match, so it usually meets the face at many different sites. The work of adhesion is the work to part them, or twice the metal's surface energy if that is less. The contact angle follows from it by the Young–Dupré equation.", "method": "r²SCAN+rVV10 with PAW at 450 eV, in the DFT code. The learned potential PET-MAD searched for the face's reconstruction and the film's placing, and DFT relaxed the lowest that it found, with the ceramic's lower half held and the film's outer layers rigid. There is no dipole correction. Each material's crystal and surface energy, and an insulator's band edges, were calculated once beforehand, and aren't among this design's timed runs.", "check_against_measurements": {"summary": "The work of adhesion was compared with published wetting, mostly read at second hand (Harding 1970, Ogino 1973, Li 1992, Gladkikh 2015, and others). Nearly all is of liquid drops, whose works were divided by 0.78, the median ratio of the liquids' measured tensions to the calculated surface energies. On 46 pairs, changes were 0.73 J/m² off, against 0.84 for predicting none, but changes of substrate alone were no better than predicting none, and Fe, Co and Ni on silica came out about 1 J/m² too low. So the least change is supported only for a change of metal. A single contact angle, fitted to all pairs, does better, at 0.60. Pairs that reacted in the laboratory were left out, though some are allowed here, such as Ti on MgO. The angle was not scored, and the height and the barrier are unchecked. Three pairs that were found later, on Y₂O₃ and BaTiO₃, were missed by 0.4 to 0.6 J/m², and leave those figures nearly as they are. Only 16 of the listed crystals were compared, so the rest are unchecked, as are films of Sb, Bi and compounds.", "properties": {"work of adhesion": {"bar": "missed, with an error in a change of 0.73 J/m² where at most 0.45 was allowed, and 73% of signs right where 80% were needed", "least_change_taken_as_resolved": "0.8 J/m²"}}, "failed": {"a work of adhesion's change between two substrates": "an error in a change of 0.68 J/m², against a bar of 0.45 and 0.60 for predicting no change"}}, "known_limit": "The work to part is the strained film's, while the metal's surface energy is the unstrained one. The contact angle, the cap on the work of adhesion and any interface energy therefore mix the two, and may be biased where the strain changes the film's area by over 5%, as it does in this cell. The size of that bias wasn't calculated.", "work_of_adhesion_J_per_m2": 2.25, "work_to_part_J_per_m2": 2.25, "work_to_part_before_sides_relax_J_per_m2": 3.64, "work_to_part_by_PET_MAD_J_per_m2": 1.81, "contact_angle_degrees": 95, "metal_surface_energy_J_per_m2": 2.48, "ceramic_surface_energy_mean_of_both_faces_J_per_m2": 2.51, "first_layer_above_highest_ceramic_atom_angstrom": 1.65, "first_layer_to_nearest_ceramic_atom": {"Nb–O": {"least_angstrom": 2.01, "mean_angstrom": 2.29}, "Nb–Al": {"least_angstrom": 2.91, "mean_angstrom": 3.03}}, "area_angstrom2": 71.2, "film_principal_strains": [-0.0201, -0.0542], "angle_as_laid_between_film_shortest_in_plane_bond_and_face_shortest_repeat_degrees": 14.8, "k_mesh": [3, 3, 1], "electron_barrier_with_HSE06_edges_eV": 3.01, "ceramic_HSE06_gap_on_its_mesh_eV": 8.16, "barrier_range_over_the_middle_atoms_eV": 0.37, "barrier_definition": "The bulk's HSE06 conduction edge, lined up on the electrostatic potential at the slab's middle atoms, less the slab's r²SCAN+rVV10 Fermi level. The range is the span of those atoms' line-ups. That span is between single sites of a thin, relaxed slab, and isn't the mean's error. In 101 test designs the innermost atoms alone moved the mean by at most about 0.25 eV.", "bulk_HSE06_and_r2SCAN_edges_seconds_on_16_CPUs": 27, "structure_relaxed_by_PET_MAD": {"cell_angstrom": [[-6.465, 5.094, 0.0], [-7.506, -5.094, 0.0], [0.0, 0.0, 29.039]], "elements": ["O", "O", "O", "O", "O", "O", "Al", "Al", "Al", "Al", "Al", "Al", "Al", "Al", "O", "O", "O", "O", "O", "O", "O", "O", "O", "O", "O", "O", "Al", "Al", "Al", "Al", "Al", "Al", "Al", "Al", "O", "O", "O", "O", "O", "O", "O", "O", "O", "O", "O", "O", "Al", "Al", "Al", "Al", "Al", "Al", "Al", "Al", "O", "O", "O", "O", "O", "O", "O", "O", "O", "O", "O", "O", "Al", "Al", "Al", "Al", "Al", "Al", "Al", "Al", "O", "O", "O", "O", "O", "O", "Nb", "Nb", "Nb", "Nb", "Nb", "Nb", "Nb", "Nb", "Nb", "Nb", "Nb", "Nb", "Nb", "Nb", "Nb", "Nb", "Nb", "Nb", "Nb", "Nb", "Nb", "Nb", "Nb", "Nb", "Nb", "Nb", "Nb", "Nb", "Nb", "Nb", "Nb", "Nb", "Nb", "Nb", "Nb", "Nb", "Nb", "Nb", "Nb", "Nb"], "positions_angstrom": [[-1.748, -0.003, 5.5], [-8.734, -0.003, 5.5], [-4.003, 1.808, 5.752], [-10.989, 1.808, 5.752], [-5.955, 3.285, 5.753], [-6.476, -1.809, 5.753], [-2.392, 1.327, 6.387], [-9.378, 1.327, 6.387], [-8.089, -1.332, 6.388], [-7.568, 3.762, 6.388], [-11.724, -1.608, 6.476], [-4.738, -1.608, 6.476], [-5.741, 1.606, 6.475], [-6.262, -3.488, 6.475], [-8.024, -3.317, 7.044], [-7.503, 1.777, 7.044], [-9.964, -1.778, 7.046], [-2.978, -1.778, 7.046], [-5.24, -0.0, 7.277], [-12.226, -0.0, 7.277], [-4.98, 2.546, 7.971], [-5.5, -2.548, 7.971], [-7.736, -0.761, 8.097], [-7.215, 4.333, 8.097], [-2.744, 0.761, 8.097], [-9.729, 0.761, 8.097], [-5.553, 4.073, 8.82], [-6.073, -1.021, 8.82], [-4.406, 1.021, 8.821], [-11.392, 1.021, 8.821], [-8.446, -4.03, 8.76], [-7.925, 1.064, 8.76], [-9.541, -1.064, 8.76], [-2.555, -1.064, 8.76], [-6.23, 0.78, 9.521], [-6.75, -4.314, 9.521], [-11.235, -0.78, 9.521], [-4.249, -0.78, 9.521], [-8.993, -2.547, 9.713], [-8.472, 2.547, 9.713], [-1.753, 0.003, 10.264], [-8.727, -0.002, 10.264], [-4.005, 1.764, 10.482], [-10.986, 1.73, 10.495], [-5.958, 3.365, 10.495], [-6.473, -1.764, 10.482], [-2.32, 1.505, 11.146], [-9.278, 1.505, 11.16], [-8.158, -1.504, 11.144], [-7.667, 3.59, 11.158], [-11.685, -1.484, 11.219], [-4.69, -1.492, 11.184], [-5.788, 1.492, 11.183], [-6.3, -3.61, 11.22], [-8.003, -3.325, 11.894], [-7.464, 1.768, 11.874], [-9.982, -1.769, 11.894], [-3.013, -1.768, 11.877], [-5.239, 0.0, 12.145], [-12.221, -0.001, 12.287], [-4.984, 2.575, 12.683], [-5.496, -2.574, 12.684], [-7.714, -0.769, 12.845], [-7.273, 4.347, 12.826], [-2.762, 0.774, 12.842], [-9.669, 0.749, 12.829], [-5.67, 3.997, 13.656], [-6.026, -1.093, 13.663], [-4.446, 1.096, 13.662], [-11.278, 1.098, 13.66], [-8.531, -4.032, 13.493], [-7.882, 1.054, 13.532], [-9.453, -1.06, 13.488], [-2.589, -1.049, 13.539], [-6.241, 0.808, 14.309], [-7.077, -4.429, 14.506], [-10.882, -0.647, 14.526], [-4.235, -0.8, 14.308], [-8.988, -2.544, 14.38], [-8.467, 2.547, 14.238], [-12.225, -0.005, 16.2], [-9.492, 0.09, 16.369], [-15.975, -2.546, 16.235], [-13.158, -2.678, 16.229], [-10.388, -2.559, 16.084], [-7.585, -2.531, 16.084], [-11.284, 2.683, 16.236], [-14.285, -5.134, 16.3], [-11.191, -5.054, 16.295], [-14.949, -0.086, 16.368], [-13.142, 1.282, 18.701], [-10.361, 1.273, 18.717], [-16.879, -1.255, 18.775], [-14.078, -1.276, 18.716], [-11.295, -1.283, 18.699], [-8.511, -1.295, 18.694], [-5.707, -1.278, 18.716], [-15.064, -3.841, 18.773], [-12.263, -3.814, 18.717], [-9.46, -3.8, 18.69], [-12.215, -0.001, 21.209], [-9.421, -0.001, 21.209], [-15.968, -2.548, 21.209], [-13.174, -2.548, 21.209], [-10.38, -2.548, 21.209], [-7.586, -2.548, 21.209], [-11.256, 2.546, 21.209], [-14.133, -5.095, 21.209], [-11.339, -5.095, 21.209], [-15.01, -0.001, 21.209], [-13.133, 1.272, 23.54], [-10.339, 1.272, 23.54], [-16.886, -1.275, 23.54], [-14.092, -1.275, 23.54], [-11.298, -1.275, 23.54], [-8.503, -1.275, 23.54], [-5.709, -1.275, 23.54], [-15.051, -3.822, 23.54], [-12.256, -3.822, 23.54], [-9.462, -3.822, 23.54]]}, "structure_relaxed_by_DFT": {"cell_angstrom": [[-6.465, 5.094, 0.0], [-7.506, -5.094, 0.0], [0.0, 0.0, 29.039]], "elements": ["O", "O", "O", "O", "O", "O", "Al", "Al", "Al", "Al", "Al", "Al", "Al", "Al", "O", "O", "O", "O", "O", "O", "O", "O", "O", "O", "O", "O", "Al", "Al", "Al", "Al", "Al", "Al", "Al", "Al", "O", "O", "O", "O", "O", "O", "O", "O", "O", "O", "O", "O", "Al", "Al", "Al", "Al", "Al", "Al", "Al", "Al", "O", "O", "O", "O", "O", "O", "O", "O", "O", "O", "O", "O", "Al", "Al", "Al", "Al", "Al", "Al", "Al", "Al", "O", "O", "O", "O", "O", "O", "Nb", "Nb", "Nb", "Nb", "Nb", "Nb", "Nb", "Nb", "Nb", "Nb", "Nb", "Nb", "Nb", "Nb", "Nb", "Nb", "Nb", "Nb", "Nb", "Nb", "Nb", "Nb", "Nb", "Nb", "Nb", "Nb", "Nb", "Nb", "Nb", "Nb", "Nb", "Nb", "Nb", "Nb", "Nb", "Nb", "Nb", "Nb", "Nb", "Nb"], "positions_angstrom": [[-1.748, -0.003, 5.5], [-8.734, -0.003, 5.5], [-4.003, 1.808, 5.752], [-10.989, 1.808, 5.752], [-5.955, 3.285, 5.753], [-6.476, -1.809, 5.753], [-2.392, 1.327, 6.387], [-9.378, 1.327, 6.387], [-8.089, -1.332, 6.388], [-7.568, 3.762, 6.388], [-11.724, -1.608, 6.476], [-4.738, -1.608, 6.476], [-5.741, 1.606, 6.475], [-6.262, -3.488, 6.475], [-8.024, -3.317, 7.044], [-7.503, 1.777, 7.044], [-9.964, -1.778, 7.046], [-2.978, -1.778, 7.046], [-5.24, -0.0, 7.277], [-12.226, -0.0, 7.277], [-4.98, 2.546, 7.971], [-5.5, -2.548, 7.971], [-7.736, -0.761, 8.097], [-7.215, 4.333, 8.097], [-2.744, 0.761, 8.097], [-9.729, 0.761, 8.097], [-5.553, 4.073, 8.82], [-6.073, -1.021, 8.82], [-4.406, 1.021, 8.821], [-11.392, 1.021, 8.821], [-8.446, -4.03, 8.76], [-7.925, 1.064, 8.76], [-9.541, -1.064, 8.76], [-2.555, -1.064, 8.76], [-6.23, 0.78, 9.521], [-6.75, -4.314, 9.521], [-11.235, -0.78, 9.521], [-4.249, -0.78, 9.521], [-8.993, -2.547, 9.713], [-8.472, 2.547, 9.713], [-1.753, 0.004, 10.249], [-8.726, -0.004, 10.249], [-4.0, 1.772, 10.461], [-10.983, 1.727, 10.48], [-5.961, 3.367, 10.479], [-6.478, -1.772, 10.461], [-2.323, 1.506, 11.146], [-9.278, 1.501, 11.16], [-8.155, -1.506, 11.146], [-7.665, 3.593, 11.159], [-11.687, -1.481, 11.236], [-4.699, -1.497, 11.184], [-5.78, 1.497, 11.184], [-6.297, -3.613, 11.236], [-8.003, -3.325, 11.889], [-7.463, 1.776, 11.856], [-9.981, -1.768, 11.89], [-3.015, -1.775, 11.855], [-5.239, -0.0, 12.109], [-12.224, -0.0, 12.307], [-4.989, 2.574, 12.653], [-5.489, -2.574, 12.654], [-7.704, -0.777, 12.81], [-7.285, 4.35, 12.808], [-2.773, 0.778, 12.811], [-9.66, 0.745, 12.81], [-5.705, 3.989, 13.675], [-6.03, -1.098, 13.64], [-4.447, 1.1, 13.641], [-11.242, 1.103, 13.676], [-8.554, -4.027, 13.488], [-7.871, 1.063, 13.503], [-9.427, -1.065, 13.488], [-2.607, -1.061, 13.501], [-6.232, 0.818, 14.274], [-7.163, -4.422, 14.562], [-10.812, -0.671, 14.569], [-4.244, -0.816, 14.275], [-8.99, -2.546, 14.387], [-8.472, 2.548, 14.232], [-12.224, 0.002, 16.196], [-9.462, 0.096, 16.324], [-15.976, -2.545, 16.244], [-13.174, -2.669, 16.186], [-10.391, -2.552, 16.093], [-7.591, -2.537, 16.094], [-11.273, 2.673, 16.187], [-14.26, -5.126, 16.249], [-11.229, -5.058, 16.249], [-14.985, -0.093, 16.326], [-13.153, 1.273, 18.649], [-10.371, 1.287, 18.678], [-16.892, -1.255, 18.71], [-14.075, -1.283, 18.678], [-11.292, -1.268, 18.649], [-8.514, -1.28, 18.668], [-5.728, -1.279, 18.661], [-15.059, -3.835, 18.71], [-12.252, -3.81, 18.661], [-9.466, -3.809, 18.668], [-12.222, 0.002, 21.111], [-9.428, 0.002, 21.111], [-15.976, -2.545, 21.111], [-13.181, -2.545, 21.111], [-10.387, -2.545, 21.111], [-7.592, -2.545, 21.111], [-11.263, 2.549, 21.111], [-14.14, -5.092, 21.111], [-11.346, -5.092, 21.111], [-15.017, 0.002, 21.111], [-13.14, 1.276, 23.441], [-10.346, 1.276, 23.441], [-16.893, -1.271, 23.441], [-14.099, -1.271, 23.441], [-11.305, -1.271, 23.441], [-8.51, -1.271, 23.441], [-5.716, -1.271, 23.441], [-15.058, -3.818, 23.441], [-12.264, -3.818, 23.441], [-9.469, -3.818, 23.441]]}, "run_times": ["search of a film's placings with PET-MAD (120 atoms): 91 s on 16 vCPUs (AMD EPYC).", "r²SCAN+rVV10 relaxation of a slab, 5 runs (40 to 120 atoms): 23 to 355 s each on 16 vCPUs (AMD EPYC, Intel Xeon).", "r²SCAN+rVV10 levels of a slab (120 atoms): 44 s on 16 vCPUs (AMD EPYC)."]}